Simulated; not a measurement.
{"formula": "LaZnInSe3", "space_group": "Pnma", "property": "electric field gradients and quadrupole couplings", "method": {"name": "r²SCAN+rVV10", "program": "dft", "known_error": "In our tests on 74 crystals, 83 quadrupole couplings of various elements lay typically 10% from the measured ones, and within 25% four times in five, though small ones can be far off."}, "notes": ["The gradients are for atoms at rest. Vzz is the tensor's principal value of largest size. A coupling is the size of eQVzz/h, for the isotope's tabulated quadrupole moment Q (Stone, IAEA, INDC(NDS)-0833, 2021). A site's number counts its element's sites in the structure's order.", "Spin–orbit coupling is left out, which can move the gradients at and beside In. In our tests it moved some heavy elements' by next to nothing, and Bi's in Bi₂Se₃ by over half.", "The remaining notes are on the crystal's structure and ground state.", "The gap in r²SCAN+rVV10 is typically 20 to 30% too narrow, by our tests."], "caution": "Some of these results are doubtful; see the notes after them.", "structure": {"cell": {"a": 11.808, "b": 4.336, "c": 12.389}, "sites": [["La", "4c", 0.0182, 0.25, 0.1771], ["Zn", "4c", 0.2512, 0.25, 0.8007], ["In", "4c", 0.1655, 0.25, 0.5085], ["Se", "4c", 0.1079, 0.25, 0.9414], ["Se", "4c", 0.2814, 0.25, 0.1993], ["Se", "4c", 0.4516, 0.25, 0.8478]], "relaxed_in": "r²SCAN+rVV10", "starting_structure": "a calculated one from the Open Quantum Materials Database"}, "values": {"sites": {"La": {"Vzz_1e21_V_per_m2": -5.24, "asymmetry": 0.88, "isotope": "139La", "quadrupole_coupling_size_MHz": 26.1, "highest_NQR_line_MHz": 5.13}, "Zn": {"Vzz_1e21_V_per_m2": -2.83, "asymmetry": 0.94, "isotope": "67Zn", "quadrupole_coupling_size_MHz": 8.36, "highest_NQR_line_MHz": 2.23}, "In": {"Vzz_1e21_V_per_m2": -0.44, "asymmetry": 0.26, "Vzz_axis": "at 44° to its shortest bond (to Se)", "isotope": "115In", "quadrupole_coupling_size_MHz": 8.15, "highest_NQR_line_MHz": 1.35}, "Se1": {"Vzz_1e21_V_per_m2": 10.6, "asymmetry": 0.23}, "Se2": {"Vzz_1e21_V_per_m2": 15.8, "asymmetry": 0.43}, "Se3": {"Vzz_1e21_V_per_m2": 11.0, "asymmetry": 0.52}}}, "ground_state": {"method": "r²SCAN+rVV10", "program": "dft", "energy_above_hull_meV_per_atom": 84, "magnetic_order": "none"}, "notes_on_the_results": {"notes": ["By Löwdin's projections, In's p orbital along the axis of Vzz holds 0.37 electrons, and the two across it 0.34 each on average. These counts move charge from anions to cations, so they compare only between sites with like neighbours, and to about 0.03 electron. In our tests an imbalance of under 0.2 electron followed the gradient poorly.", "Where the asymmetry is near 1, Vzz's sign and axis say little."]}, "run_times": {"this_property": ["r²SCAN+rVV10 single point with electric field gradients (24 atoms, 84 k-points): 21 s on 16 vCPUs (AMD EPYC).", "r²SCAN+rVV10 single point (24 atoms, 84 k-points): 39 s on 16 vCPUs (AMD EPYC).", "Together these used 16 vCPU-minutes."]}}